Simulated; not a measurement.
{"formula": "V(BF4)2", "space_group": "C2/c", "property": "orbital make-up of the electronic states", "method": {"name": "r²SCAN+U (U = 1 eV on V), with Löwdin's projections of the states", "program": "our DFT code", "known_error": "In our tests on eleven compounds of Cr to Ni, VASP's U, which acts on other orbitals than our DFT code's, gave the d states 1 to 9 points more of the valence edge, in one made the lowest empty state another band's, and moved the d states' centre up by up to 0.4 eV and the anion's p down by up to 0.6 in the five where those were compared, while another choice of orbitals often changes a share by 10 to 60% of itself."}, "notes": ["Our DFT code projects the states on free atoms' orbitals, made orthogonal by Löwdin's method, and our own script averages over energy, so counts and shares are approximate.", "A shell's centre is the mean energy of the middle 80% of its filled states, over all its element's atoms, and its marks are the means around their 10% and 90% points. Its count includes its share of the bonds, so a formally empty shell has one too.", "What a shell has below the lowest energy that is counted, as in the 2s bands of N, O and F, is left out, so its count can be short.", "Energies are from the valence-band top, and states are counted down to −12 eV. A shell may have gaps between its marks, so its centre is a mean and needn't be a level. Weight in a distant band can pull a mark far out, and the centre too.", "The U lowers the filled states of the shell that it acts on and raises the empty ones, so these figures depend on its size.", "The shares of the highest filled and the lowest empty state are means over any states that are degenerate with them. Those within 0.3 eV can differ, since a flatter band nearby can outweigh that state.", "The rest of the states lies in shells that aren't named, such as most elements' outer s, or in no orbital, as between the atoms. Most metals' empty p shells aren't projected on, so their neighbours' counts and shares take in part of that weight.", "The remaining notes are on the crystal's structure and ground state.", "In our tests on five chlorides and bromides, the gap in r²SCAN with a U was up to 1.5 eV too narrow. We have tested no fluoride, whose gap may be several eV too narrow.", "r²SCAN+U can choose the wrong magnetic order, or give one to a crystal that really has none."], "caution": "The crystal's structure or ground state is in some doubt; see the notes after the results.", "structure": {"cell": {"a": 9.981, "b": 7.797, "c": 9.245, "beta": 121.08}, "sites": [["V", "4e", 0, 0.1617, 0.25], ["B", "8f", 0.219, 0.0577, 0.6508], ["F", "8f", 0.1244, 0.1731, 0.5149], ["F", "8f", 0.1408, 0.0315, 0.7408], ["F", "8f", 0.1394, 0.3555, 0.2393], ["F", "8f", 0.2427, 0.0904, 0.0931]], "relaxed_in": "r²SCAN+U (U = 1 eV on V)", "starting_structure": "a guess, made by putting other elements into another crystal's structure, and relaxing or resizing it with learned potentials"}, "values": {"filled_shells": {"V 3d": {"electrons_per_atom": 3.4, "centre_eV": -0.5, "lower_mark_eV": -6.1, "upper_mark_eV": 0.0}, "B 2p": {"electrons_per_atom": 0.8, "centre_eV": -8.63, "lower_mark_eV": -9.2, "upper_mark_eV": -7.0}, "F 2p": {"electrons_per_atom": 5.5, "centre_eV": -6.39, "lower_mark_eV": -9.4, "upper_mark_eV": -4.4}}, "shares_within_0.3_eV_of_the_valence_band_top_percent": {"V 3d": 94, "F 2p": 6}, "shares_within_0.3_eV_of_the_conduction_band_bottom_percent": {"V 3d": 89, "F 2p": 6, "B 2p": 1, "the rest": 5}, "shares_of_the_highest_filled_state_percent": {"V 3d": 93, "F 2p": 7}, "shares_of_the_lowest_empty_state_percent": {"V 3d": 89, "F 2p": 4, "B 2p": 1, "the rest": 6}, "other_spins_edge_below_the_valence_band_top_eV": 4.21, "other_spins_edge_above_the_conduction_band_bottom_eV": 0.94, "top_and_bottom_have_opposite_spins": false}, "ground_state": {"method": "r²SCAN+U", "program": "our DFT code", "energy_above_hull_meV_per_atom": 0, "magnetic_order": "ferromagnetic", "kind_of_order_is_decided_in_this_method": false}, "notes_on_the_results": {"notes": ["The remaining notes are on the crystal's structure and ground state.", "The crystal's relaxation moved far from the starting structure.", "The magnetic order is undecided, since the lowest states are too close to rank with confidence.", "The gap depends on the order: in r²SCAN+U and on the same k-points, another state, with opposed spins and no net moment, has a gap that is 0.06 eV wider."]}, "run_times": {"this_property": ["Our DFT code, r²SCAN+U single point with density of states (22 atoms, 5×5×5 k-mesh, 10×10×10 k-mesh for the density of states, spin-polarised): 3.9 min on 16 vCPUs (Intel Xeon)."]}}